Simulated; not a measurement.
{"formula": "CsHg2AlS4", "space_group": "I222", "property": "refractive index and optical absorption", "method": {"name": "r²SCAN+rVV10 by independent particles, moved to HSE06's gap, without excitons, local fields, phonons or spin–orbit coupling", "program": "dft", "known_error": "In our tests on 54 crystals with direct gaps over 1.2 eV, it missed the refractive index measured below the gap by 3% on average, while Abbe numbers were about a quarter too high, and absorption near the edge was often only half the measured."}, "notes": ["If p, d or f levels of Hg form a band edge, spin–orbit coupling mixes them, which can brighten a weak or forbidden transition, though not one that parity forbids, and can shrink the spread between polarisations.", "The onsets share the error of HSE06's gap. In our tests on 150 semiconductors to which it gave 1 to 4 eV, HSE06 missed the measured gap by 0.3 eV on average, and was up to about 1 eV too narrow in ionic ones.", "The remaining notes are on the crystal's structure and ground state.", "The gap in r²SCAN+rVV10 is typically 20 to 30% too narrow, by our tests."], "values": {"refractive_index_at_long_wavelengths": 2.2, "electronic_permittivity": 4.82, "refractive_index_at_589_nm": 2.3, "refractive_index_at_589_nm_by_polarisation": {"along a": 2.47, "along b": 2.29, "along c": 2.11}, "birefringence_at_long_wavelengths": 0.31, "birefringence_at_589_nm": 0.36, "abbe_number": 16, "onset_of_direct_absorption_at_1_per_μm_eV": 3.32, "onset_above_band_gap_eV": 0.52, "onset_of_direct_absorption_at_10_per_μm_eV": 4.04, "direct_absorption_at_589_nm_per_μm": 0, "efficiency_of_an_ideal_solar_cell_0.5_μm_thick_by_direct_absorption_percent": 1.9}, "structure": {"cell": {"a": 6.38, "b": 7.925, "c": 8.831}, "sites": [["Cs", "2a", 0, 0, 0], ["Hg", "4j", 0, 0.5, 0.1758], ["Al", "2c", 0, 0, 0.5], ["S", "8k", 0.1981, 0.1702, 0.3507]], "relaxed_in": "r²SCAN+rVV10", "starting_structure": "a calculated one from the Alexandria database"}, "ground_state": {"method": "r²SCAN+rVV10", "program": "dft", "energy_above_hull_meV_per_atom": 33, "magnetic_order": "none"}, "notes_on_the_results": {"notes": ["Every transition is moved up by 0.77 eV, which makes the least direct gap 2.84 eV, as in HSE06. The band gap in HSE06 is 2.81 eV, and without phonons nothing is absorbed between the two.", "The transition across r²SCAN+rVV10's least direct gap, at Γ, is forbidden or nearly so: its Kane energy 2|p|²/m is under 0.01 eV. The first transition at that point whose mean Kane energy is 1 eV or more lies 1.18 eV higher.", "Direct absorption that is under 1 per μm, but can still matter in a thick piece, begins at the least direct gap of 2.84 eV.", "Some polarisation reaches 1 per μm at 3.15 eV, and at 3.71 eV all of them do, a spread of 0.56 eV. By axis, it is first reached at 3.71 eV along a, 3.33 eV along b and 3.15 eV along c.", "Up to 10 eV, the mean ε₂, smoothed by 0.1 eV, has peaks of 7.1 at 5.2 eV, 7.6 at 6.2 eV and 5.3 at 8.1 eV.", "Sunlight (AM1.5G) offers 3.0 mA/cm² above the band gap of 2.81 eV, of which a film 500 nm thick on a mirror, with no reflection at its front, absorbs 0.8. With only the radiative loss of a perfect absorber with that gap, a film's efficiency would be 1.9%."]}, "run_times": {"this_property": ["HSE06 single point with band energies (8 atoms, 45 k-points, bands at 5 k-points): 27 s on 16 vCPUs (Intel Xeon).", "r²SCAN+rVV10 single point with independent-particle optics (8 atoms, 96 k-points, 48-point k-mesh for the optics, 79 bands, k·p interpolation between the k-points): 34 s on 4 vCPUs (Intel Xeon).", "r²SCAN+rVV10 single point with independent-particle optics (8 atoms, 96 k-points, 1 k-point for the optics, 16 empty bands): 26 s on 4 vCPUs (Intel Xeon).", "Together these used 11 vCPU-minutes."]}}